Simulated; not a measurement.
{"formula": "Y2PtGeSi", "space_group": "C2/m", "property": "magnetic ground state among collinear orders", "method": {"name": "r²SCAN", "program": "dft", "known_error": "On metals with no moment on V to Ni or in an f shell in our tests, it told rightly whether a magnet has a net moment or is an antiferromagnet in 4 of 7, gave moments to 7 of 18 that have no magnetic order, and made weak magnets' moments several times too large. Its competing phases and elements may have used any of our builds. Put on one zero, their energies agreed within 0.13 meV per atom in nine of ten, but about one magnetic run in fifty ended in another state."}, "notes": ["The moments are spins alone, and a site's is that within a sphere whose radius is about 0.4 of its atom's shortest bond.", "A label such as Y1 counts that element's sites, in the structure's order.", "The values with spin–orbit coupling rest on a further run, with no atom moved and the spins started along c. All the others leave it out.", "The polarisation is averaged over about 0.1 eV."], "caution": "Some of these results are doubtful; see the notes after them.", "structure": {"cell": {"a": 10.414, "b": 4.281, "c": 10.345, "beta": 118.06}, "sites": [["Y", "4i", 0.0125, 0, 0.3297], ["Y", "4i", 0.1894, 0, 0.1112], ["Pt", "4i", 0.264, 0, 0.6523], ["Ge", "4i", 0.4795, 0, 0.1155], ["Si", "4i", 0.3608, 0, 0.4424]], "relaxed_in": "r²SCAN", "starting_structure": "a calculated one from the Open Quantum Materials Database"}, "values": {"magnetic_order": "ferromagnetic", "kind_of_order_is_decided_in_this_method": true, "net_moment_μB_per_formula_unit": 0.48, "magnetisation_T": 0.056, "site_moments_μB": {"Y1": 0.04, "Y2": 0.14}, "spin_polarisation_at_fermi_level_percent": 53, "with_spin_orbit": {"net_spin_moment_μB_per_formula_unit": 0.49}, "without_it_on_the_same_k_points": {"net_spin_moment_μB_per_formula_unit": 0.49}, "list_of_orders": [{"order": "parallel spins", "energy_meV_per_magnetic_atom": 0}, {"order": "no moments", "energy_meV_per_magnetic_atom": 15.3}]}, "ground_state": {"method": "r²SCAN", "program": "dft", "energy_above_hull_meV_per_atom": 25}, "notes_on_the_results": {"notes": ["By their coarse meshes of k-points, the list's energies can be several meV off.", "DFT often gives a metal weak moments that the real one lacks, so this one's may not be real.", "This is the lowest state found from seven collinear starts. The list's distances and energies, per magnetic atom, are from rougher runs with fewer k-points, on the structure relaxed from parallel spins. With the two compared states relaxed and with the full k-points, the best other state lies 9.5 meV per magnetic atom higher. Most of the moment lies outside the spheres of the atoms that count as magnetic, so these energies aren't couplings between those atoms' spins. The atoms that count as magnetic here are half of the Y."]}}